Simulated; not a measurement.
{"reaction": "[Ni(H₂O)₆]²⁺ + CN⁻ ⇌ [Ni(CN)(H₂O)₅]⁺ + H₂O", "what": "Binding of CN⁻, to give Ni(II) with 1 × cyanide, at a net charge of +1", "ligand": {"name": "cyanide", "as_a_neutral_molecule": "HCN", "SMILES_without_its_movable_protons,_and_with_its_donors_numbered": "[C-:1]#[N:2]"}, "about": "An equilibrium in water at 25 °C and infinite dilution, of the sort that decides what wet etches, cleans and polishes dissolve and keep in solution. A complex here has one central atom, and is given in its lowest form found, with whatever number of bound waters that has. Ions and ligands are crossed to fill series, so many of these species would really precipitate, polymerise or react further, or form too slowly to be seen, and none of that is considered.", "series": ["Binding of CN⁻, to give M(II) with 1 × cyanide, at a net charge of +1", "Binding of L, with a charge of −1, to give Ni(II) with 1 × L, at a net charge of +1", "Binding of CN⁻, to give Ni(II) with n × cyanide, at a net charge of +2 − n"], "method": {"solvent": "There are two models of the water, both inside a continuum. The fuller one gives each solute 12 explicit outer waters, beyond any that are bound to its centre. The other has no outer waters. The continuum has no hydrogen bonds, and hydrates small or highly charged ions too weakly, so without outer waters a reaction that neutralises charge is often too favourable by many powers of ten.", "structures": "The learned potential OrbMol-v2, with a cheap continuum and corrections from DFT, searched the number of bound waters, the donors, the protons' places, the shape and the conformation. The lowest forms were then relaxed in B3LYP-D4 by PySCF, in C-PCM water with SMD's radii, with def2-SVP on H to F, def2-TZVP on heavier atoms (less the main groups' f functions), and diffuse functions on N, chalcogens and halogens. They were ranked by their free energy in ωB97M-V, the main method, less 8 kJ/mol for each bound water, which is our estimate of its gain from outer waters. The lowest was given outer waters, as were any close second and any likely form with one or two more bound waters, which may last only among outer ones. The lowest of those was then taken, by that method and the potential's vibrations, or by DFT's own where those were in doubt. It's used in every method. The model with no outer waters uses the form from which that cluster was begun, which needn't be its own lowest. Except under its clusters, a species is described below as it is with no outer waters.", "outer_waters": "The learned potential searched about 250 arrangements of the outer waters on that form, and B3LYP-D4 relaxed the whole of the likeliest cluster in which the solute keeps its protons and ligands. Its vibrations are from one-sided differences of DFT's forces, less the potential's estimate of their anharmonic error. A solute X has the chemical potential of X(H₂O)₁₂, less that of (H₂O)₁₂ at a twelfth of the liquid's concentration. One minimum so stands for the liquid's many arrangements. Bound waters may come off as it relaxes, which leaves more than 12 outer ones, and those further ones are subtracted at water's own chemical potential. The solute's conformation isn't searched again among the waters, so it may keep an inner hydrogen bond that they would really open. A free ligand, or an ion with only water's ligands, usually has the mean of two or three independent searches. Any CCSD(T) value with outer waters is ωB97M-V's, plus what CCSD(T) changes in the reaction without them, in which each proton is for this counted as H₃O⁺ less H₂O. There is none if a species has another form among the waters.", "free_energies": "All methods share the terms for nuclear motion: a rigid rotor with B3LYP-D4's unscaled harmonic vibrations, from differences of its forces, with Grimme's free-rotor entropy for modes under about 100 cm⁻¹. Small imaginary wavenumbers, which waters' nearly free turns often give, count as real. The terms include the spin's multiplicity and the symmetry number, which for a complex and its clusters is that of its donors on the nearest ideal polyhedron, halved if it's chiral and its ligand isn't. A linear complex has the whole molecule's, if that is larger. Other forms, conformers and orbital degeneracy aren't counted. Solutes are at 1 mol/L, and water is the pure liquid.", "energies": "Final energies are single points by PySCF, in the def2-TZVPD basis with density fitting, in SMD's continuum of water at 25 °C, with SMD18's radii for Br and I and at least 2 Å for each metal. Elements past Kr have def2's scalar-relativistic core potentials, and there is no other relativity, no spin–orbit coupling and no counterpoise correction. The second continuum is C-PCM, with 1.2 times the van der Waals radii (1.32 Å for H, and at least 2.4 Å for metals) and no surface tensions. The values in a vacuum are on the same structures. There most ions with two or more negative charges don't bind their last electrons, which only the basis holds in. Open shells are unrestricted. Several fillings of the centre's open shell were tried where its levels lie close.", "water": "With outer waters, a water molecule's chemical potential is the step from (H₂O)₁₂ to (H₂O)₁₃, by the means of about 16 searches of each. Without them, it's that of one molecule in the continuum, at 55.34 mol/L.", "properties": "Charges, spins and Wiberg's bond orders are of ωB97M-V's orbitals in SMD, in intrinsic atomic orbitals that are built on the free atoms' Hartree–Fock orbitals. The frontier levels are that calculation's too, where the lowest empty one is often a diffuse state, and the dipole is about the centre of mass.", "tests": "Of 464 species that were searched again with twice the starts, 13 came out over 14 kJ/mol lower with outer waters, which is 2.5 powers of ten in a constant, and 13 as much higher. The largest fall was 25 kJ/mol. Of 925 searches of outer waters on ions that had several, 1 ended over 25 kJ/mol above their middle one, or the lower of two. Such a stray is left out, but wouldn't be noticed in a complex with a ligand, which nearly always has only one. In 189 reactions with no outer waters, ωB97M-V/def2-QZVPPD was 2.9 kJ/mol from the main method on average (4.2% of their free energies' mean size). In 189 reactions with no outer waters, ωB97M-V by Psi4 was 0.9 kJ/mol from the main method on average (1.3% of their free energies' mean size).", "runs": "The runs below include those on rival forms, whose warnings needn't apply to the forms that are used."}, "results": [{"model": "with 12 outer waters", "equation": "[Ni(H₂O)₆]²⁺ + CN⁻ ⇌ [Ni(CN)(H₂O)₅]⁺ + H₂O", "known_error": "Against 553 binding constants that were measured, or follow from measured constants, ωB97M-V's values with 12 outer waters were 2.5 powers of ten off on average (50% of their mean size), with a mean error of +1.8. The other methods' average misses were: PBE0-D3(BJ) 3.3, r²SCAN-D4 2.9, CCSD(T) 2.5 (on 131). Between like-charged cases that differ only in the ion or the ligand, the 2741 changes were off by 67% of their measured mean size, and 92% of the 1754 of a power of ten or more had the right sign. Within one oxidation state, the 2708 changes were off by 67% of their measured mean size, and 92% of the 1736 of a power of ten or more had the right sign. The check of ωB97M-V, whose marks were 2 powers of ten, 50% and 85%, was missed. For the 270 with a ligand that we class, like this one, as binding by one donor, the mean error was +0.3, with a standard deviation of 1.9. For the 137 with this case's charges, the mean error was +1.3, with a standard deviation of 2.0. For the 43 with this ion, the mean error was +3.4, with a standard deviation of 2.5. For the 3 with this ligand, the mean error was +0.3.", "scatter": "Independent searches of one solute's outer waters scatter by about 6 kJ/mol, which here is a standard deviation of about 1.3 in the value.", "log₁₀ K of binding": {"ωB97M-V": 9.8, "PBE0-D3(BJ)": 10.4, "r²SCAN-D4": 11.3}, "agreement": "The 3 methods agree in sign, and span 1.5, or 15% of ωB97M-V's value. They share the structures and the model of the water, whose errors aren't in that spread."}, {"model": "with no outer waters", "equation": "[Ni(H₂O)₆]²⁺ + CN⁻ ⇌ [Ni(CN)(H₂O)₅]⁺ + H₂O", "known_error": "Against 553 binding constants that were measured, or follow from measured constants, ωB97M-V's values with no outer waters were 9.3 powers of ten off on average (185% of their mean size), with a mean error of +9.3. The other methods' average misses were: PBE0-D3(BJ) 10.0, r²SCAN-D4 10.1, LC-ωPBE-D3(BJ) 10.4, CCSD(T) 9.1 (on 188). Between like-charged cases that differ only in the ion or the ligand, the 2741 changes were off by 121% of their measured mean size, and 93% of the 1754 of a power of ten or more had the right sign. Within one oxidation state, the 2708 changes were off by 120% of their measured mean size, and 93% of the 1736 of a power of ten or more had the right sign. The check of ωB97M-V, whose marks were 2 powers of ten, 50% and 85%, was missed. For the 270 with a ligand that we class, like this one, as binding by one donor, the mean error was +6.9, with a standard deviation of 5.1. For the 137 with this case's charges, the mean error was +7.7, with a standard deviation of 4.2. For the 43 with this ion, the mean error was +9.3, with a standard deviation of 5.4. For the 3 with this ligand, the mean error was +0.2.", "log₁₀ K of binding": {"ωB97M-V": 12.0, "PBE0-D3(BJ)": 13.5, "r²SCAN-D4": 13.6, "LC-ωPBE-D3(BJ)": 14.1}, "agreement": "The 4 methods agree in sign, and span 2.1, or 17% of ωB97M-V's value. They share the structures and the model of the water, whose errors aren't in that spread.", "in_another_continuum": {"ωB97M-V in C-PCM": 12.8}}], "free_energy's_parts_kJ_per_mol": {"ωB97M-V energy in a vacuum": -851.6, "ωB97M-V SMD solvation": 782.4, "B3LYP-D4 nuclear motion, with spin and symmetry": 0.9, "total with no outer waters": -68.3, "ωB97M-V change to the model with outer waters": 12.5, "total with 12 outer waters": -55.9}, "species": [{"species": "[Ni(H₂O)₆]²⁺", "spin": "triplet", "spins_tried": ["triplet"], "ωB97M-V_⟨S²⟩": 2.003, "coordination_number": 6, "shape": "octahedral", "bonds_to_the_centre": [{"donor": "H₂O", "B3LYP-D4_lengths_Å": [2.083, 2.084, 2.085, 2.086, 2.086, 2.088], "ωB97M-V_bond_orders": [0.17, 0.17, 0.17, 0.17, 0.17, 0.16]}], "ωB97M-V_charges_e": {"Ni": 1.42, "H₂O, on average": 0.1}, "ωB97M-V_spin_on_the_centre": 1.78, "most_positive_proton": {"on": "O", "ωB97M-V_charge_e": 0.436, "B3LYP-D4_bond_length_Å": 0.972}, "ωB97M-V_levels_eV": {"highest filled": -11.33, "lowest empty": 0.349}, "ωB97M-V_dipole_D": 3.65, "ωB97M-V_SMD_solvation_energy_kJ_per_mol": -916.6, "B3LYP-D4_zero_point_energy_kJ_per_mol": 390.5, "B3LYP-D4_symmetric_stretch_of_the_bonds_to_the_centre_cm⁻¹": 361, "symmetry_number": 24, "searched": {"relaxations by the learned potential": 264, "constitutions ranked by DFT": 7, "forms that DFT began to relax": 5}, "its_clusters_with_outer_waters": [{"hydrogen_bonds_given_to_the_outer_waters": 12, "hydrogen_bonds_taken_from_them": 6, "ωB97M-V_charge_on_them_e": 0.51, "B3LYP-D4_bonds_to_the_centre_Å": {"H₂O": [2.1, 2.103, 2.104, 2.112, 2.113, 2.114]}, "ωB97M-V_chemical_potential_less_that_with_no_outer_waters_kJ_per_mol": -19.2}, {"hydrogen_bonds_given_to_the_outer_waters": 12, "hydrogen_bonds_taken_from_them": 5, "ωB97M-V_charge_on_them_e": 0.55, "B3LYP-D4_bonds_to_the_centre_Å": {"H₂O": [2.098, 2.099, 2.101, 2.102, 2.119, 2.124]}, "ωB97M-V_chemical_potential_less_that_with_no_outer_waters_kJ_per_mol": -19.9}, {"hydrogen_bonds_given_to_the_outer_waters": 12, "hydrogen_bonds_taken_from_them": 5, "ωB97M-V_charge_on_them_e": 0.56, "B3LYP-D4_bonds_to_the_centre_Å": {"H₂O": [2.079, 2.094, 2.108, 2.108, 2.121, 2.14]}, "ωB97M-V_chemical_potential_less_that_with_no_outer_waters_kJ_per_mol": -19.3}]}, {"species": "CN⁻", "spin": "singlet", "ωB97M-V_most_negative_donor's_charge_e": -0.61, "ωB97M-V_levels_eV": {"highest filled": -9.935, "lowest empty": 2.224}, "ωB97M-V_dipole_D": 0.54, "ωB97M-V_SMD_solvation_energy_kJ_per_mol": -266.2, "B3LYP-D4_zero_point_energy_kJ_per_mol": 12.9, "symmetry_number": 1, "searched": {"relaxations by the learned potential": 88, "constitutions ranked by DFT": 1, "forms that DFT began to relax": 4}, "its_clusters_with_outer_waters": [{"hydrogen_bonds_given_to_the_outer_waters": 0, "hydrogen_bonds_taken_from_them": 3, "ωB97M-V_charge_on_them_e": -0.23, "ωB97M-V_chemical_potential_less_that_with_no_outer_waters_kJ_per_mol": -8.0}, {"hydrogen_bonds_given_to_the_outer_waters": 0, "hydrogen_bonds_taken_from_them": 3, "ωB97M-V_charge_on_them_e": -0.22, "ωB97M-V_chemical_potential_less_that_with_no_outer_waters_kJ_per_mol": -2.8}, {"hydrogen_bonds_given_to_the_outer_waters": 0, "hydrogen_bonds_taken_from_them": 5, "ωB97M-V_charge_on_them_e": -0.25, "ωB97M-V_chemical_potential_less_that_with_no_outer_waters_kJ_per_mol": -12.7}]}, {"species": "[Ni(CN)(H₂O)₅]⁺", "spin": "triplet", "spins_tried": ["triplet", "singlet"], "ωB97M-V_⟨S²⟩": 2.004, "coordination_number": 6, "shape": "octahedral", "opposite_each_other": ["C of CN and H₂O", "H₂O and H₂O", "H₂O and H₂O"], "bonds_to_the_centre": [{"donor": "C of CN", "B3LYP-D4_lengths_Å": [2.025], "ωB97M-V_bond_orders": [0.4]}, {"donor": "H₂O", "B3LYP-D4_lengths_Å": [2.116, 2.118, 2.123, 2.125, 2.126], "ωB97M-V_bond_orders": [0.14, 0.15, 0.14, 0.15, 0.15]}], "ωB97M-V_charges_e": {"Ni": 1.35, "CN": -0.8, "H₂O, on average": 0.09}, "ωB97M-V_spin_on_the_centre": 1.76, "most_positive_proton": {"on": "O", "ωB97M-V_charge_e": 0.433, "B3LYP-D4_bond_length_Å": 0.971}, "ωB97M-V_levels_eV": {"highest filled": -10.184, "lowest empty": 0.473}, "ωB97M-V_dipole_D": 10.75, "ωB97M-V_SMD_solvation_energy_kJ_per_mol": -369.6, "B3LYP-D4_zero_point_energy_kJ_per_mol": 342.7, "symmetry_number": 4, "searched": {"relaxations by the learned potential": 264, "constitutions ranked by DFT": 32, "forms that DFT began to relax": 12}, "B3LYP-D4_harmonic_wavenumbers_cm⁻¹": "66i 35 81 85 87 107 117 122 124 126 135 160 162 165 247 259 315 321 327 330 336 352 435 449 450 478 479 570 580 584 596 603 1577 1579 1582 1585 1587 2240 3747 3748 3748 3749 3755 3820 3821 3824 3826 3830", "B3LYP-D4_atoms_Å": "Ni 0.000 0.000 0.000; C -0.898 -1.485 1.044; N -1.418 -2.344 1.644; O -1.600 0.204 -1.373; O -0.789 1.581 1.181; O 1.735 -0.004 1.212; O 0.956 -1.283 -1.398; O 0.974 1.561 -1.057; H 0.495 2.406 -1.037; H 0.314 -1.749 -1.958; H -0.238 1.752 1.963; H -2.449 -0.138 -1.050; H 2.544 0.229 0.727; H -1.670 1.378 1.537; H 1.925 -0.855 1.638; H -1.777 1.121 -1.639; H 1.469 -1.986 -0.966; H 1.119 1.369 -1.998", "its_clusters_with_outer_waters": [{"hydrogen_bonds_given_to_the_outer_waters": 10, "hydrogen_bonds_taken_from_them": 7, "ωB97M-V_charge_on_them_e": 0.36, "B3LYP-D4_bonds_to_the_centre_Å": {"C of CN": [2.036], "H₂O": [2.112, 2.121, 2.131, 2.14, 2.167]}, "ωB97M-V_chemical_potential_less_that_with_no_outer_waters_kJ_per_mol": -23.8}], "the_first_cluster's_B3LYP-D4_atoms_Å": "Ni 0.000 0.000 0.000; C -0.608 -1.326 1.421; N -0.887 -2.134 2.221; O -1.893 0.070 -0.954; O -0.520 1.722 1.143; O 1.979 -0.056 0.812; O 0.612 -1.654 -1.260; O 0.697 1.369 -1.448; H -0.054 1.809 -1.905; H -0.202 -2.174 -1.480; H 0.158 1.787 1.861; H -2.657 -0.041 -0.334; H 2.665 0.333 0.206; H -1.365 1.535 1.642; H 2.219 -1.011 0.866; H -2.023 0.921 -1.434; H 1.186 -2.231 -0.701; H 1.230 0.926 -2.144; O 1.040 -4.249 2.455; H 0.307 -3.601 2.535; H 1.469 -4.250 3.325; O -1.880 -2.602 -1.820; H -2.057 -1.641 -1.744; H -2.307 -2.969 -1.016; O -2.690 1.173 2.618; H -2.200 0.702 3.324; H -3.152 0.481 2.095; O -0.819 -0.062 4.372; H -0.808 -0.918 3.902; H -0.898 -0.279 5.314; O 1.321 1.371 3.140; H 1.708 0.757 2.480; H 0.682 0.832 3.654; O -1.321 4.077 -0.043; H -0.585 4.700 -0.138; H -0.941 3.297 0.430; O -3.893 -0.555 0.790; H -4.812 -0.388 0.535; H -3.779 -1.535 0.773; O 2.278 -0.318 -2.943; H 2.300 -0.515 -3.891; H 1.691 -0.987 -2.519; O 2.337 -2.777 0.547; H 1.955 -3.363 1.249; H 3.185 -3.172 0.294; O -1.701 2.489 -2.199; H -1.654 3.209 -1.518; H -2.068 2.879 -3.005; O -3.140 -3.215 0.653; H -2.417 -3.122 1.305; H -3.659 -3.985 0.934; O 3.895 0.740 -0.947; H 3.963 1.697 -1.081; H 3.456 0.400 -1.758"}], "run_times": ["a search by a learned potential (OrbMol-v2, with a cheap continuum), with single points by B3LYP-D4 in C-PCM water in PySCF, 3 runs (2 to 19 atoms): 18 to 114 s each on 8 vCPUs (AMD EPYC, Intel Xeon).", "relaxation of the likeliest forms by B3LYP-D4 in C-PCM water, in PySCF, 3 runs (18 to 19 atoms): 481 to 1,193 s each on 8 vCPUs (AMD EPYC).", "a search by a learned potential (OrbMol-v2, with a cheap continuum), with single points and forces by B3LYP-D4 in C-PCM water in PySCF, 3 runs (18 to 19 atoms): 189 to 461 s each on 8 vCPUs (AMD EPYC, Intel Xeon).", "relaxation of the likeliest forms by B3LYP-D4 in C-PCM water, in PySCF, 2 runs (2 to 3 atoms): 17 to 29 s each on 4 vCPUs (AMD EPYC).", "vibrations by B3LYP-D4 in C-PCM water, in PySCF, 2 runs (2 to 3 atoms): 5 to 7 s each on 4 vCPUs (AMD EPYC).", "def2-TZVPD single points in PySCF, in four functionals in SMD water, and in ωB97M-V also in C-PCM and a vacuum, 12 runs (2 to 19 atoms): 11 to 706 s each on 4 vCPUs (AMD EPYC, Intel Xeon).", "vibrations by B3LYP-D4 in C-PCM water, in PySCF, 2 runs (18 to 19 atoms): 258 to 349 s each on 16 vCPUs (AMD EPYC).", "a search of outer waters by a learned potential (OrbMol-v2, with a cheap continuum), 7 runs (38 to 55 atoms): 283 to 1,250 s each on 32 vCPUs (AMD EPYC, Intel Xeon).", "relaxation with outer waters by B3LYP-D4 in C-PCM water, in PySCF, 7 runs (38 to 55 atoms): 224 to 1,260 s each on 16 vCPUs (AMD EPYC, Intel Xeon).", "vibrations with outer waters by B3LYP-D4 in C-PCM water, in PySCF, 15 runs (38 to 55 atoms): 590 to 2,148 s each on 32 vCPUs (AMD EPYC, Intel Xeon).", "def2-TZVPD single points in PySCF, in three functionals in SMD water, 4 runs (54 to 55 atoms): 1,352 to 1,486 s each on 16 vCPUs (AMD EPYC, Intel Xeon).", "def2-TZVPD single points in PySCF, in three functionals in SMD water, 3 runs (38 atoms): 683 to 754 s each on 8 vCPUs (AMD EPYC)."]}